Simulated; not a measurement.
{"material": "amorphous In₇₆Ga₁₁Si₇Zn₆ oxide", "family": "amorphous oxide semiconductors", "design": {"base": "In", "second": "Ga", "second_percent": 11, "third": "Zn", "third_percent": 6, "fourth": "Si", "fourth_percent": 7}, "nominal_atomic_percent": {"Ga": 4.39, "In": 30.34, "O": 60.08, "Si": 2.79, "Zn": 2.4}, "method": "One cell of this glass, which learned potentials quenched from the melt and DFT then relaxed. One cell's values scatter about the glass's. Springs kept the hot anions from pairing. So fast a quench leaves more disorder than a real glass has, and the composition may really crystallise or unmix. VASP then calculated the cells in r²SCAN+rVV10 at one k-point, without spin. A cell counts as relaxed if no force is over 0.15 eV/Å. A learned potential proposes how the ions follow a strain or a field, and directions in which it slides are pinned. That can leave one cell's modulus a fifth too high. The moduli are Voigt's averages, an upper bound. Neighbours are counted within 1.32 times the cation's usual distance to its three nearest anions, and their means are over the cations. The mean bond length averages each kind of bond's median. The formation energy is from the elements' crystals and molecules, whose runs had their own cutoff and k-meshes, with no correction. The electrons' responses are plain r²SCAN's. The spectrum is of independent electrons on a finer mesh, with the empty bands raised by HSE06's shift. Tauc's line is fitted where α is 30,000 to 200,000 per cm, and no gap is given where it ends well below the cells' lowest transitions. The index is at 633 nm, from ε∞ in a finite field, with that spectrum's dispersion.", "check_against_measurements": {"summary": "Against measurements on dense films and bulk glasses of oxides and oxynitrides, this method's mean error, and its root-mean-square error in a change, were: density 1% low and 5% (45 cases); Young's modulus 18% low and 21% (29 cases); index 1% high and 3% (34 cases); dielectric constant κ 3% low and 37% (76 cases); Tauc gap 13% low and 23% (31 cases, and 1 with no value). Over amorphous materials of all sorts, they were 1% high and 2% for 50 bond lengths, and 1% high and 13% for 53 coordination numbers. No formation energy or thermal conductivity was compared.", "properties": {"density": {"bar": "met", "least_change_taken_as_resolved": "12%"}, "Young's modulus": {"bar": "missed, with an error in a change of 21% (23% among films), against a bar of 11% and 64% for predicting no change", "least_change_taken_as_resolved": "26%"}, "refractive index": {"bar": "missed, with an error in a change of 4.1% among films, against a bar of 3.5% and 19% for predicting no change", "least_change_taken_as_resolved": "7%"}, "dielectric constant κ": {"bar": "missed, with an error in a change of 37% (45% among films), against a bar of 15% and 90% for predicting no change", "least_change_taken_as_resolved": "57%"}, "mean bond length": {"bar": "missed, with an error in a change of 2.7% among films, against a bar of 2% and 22% for predicting no change", "least_change_taken_as_resolved": "4%"}, "mean coordination number": {"bar": "missed, with an error in a change of 13% (15% among films), against a bar of 10% and 69% for predicting no change", "least_change_taken_as_resolved": "17%"}}}, "atoms_in_the_cell": {"Ga": 5, "In": 31, "O": 62, "Si": 3, "Zn": 2}, "density_g_per_cm3": 6.403, "youngs_modulus_gpa": 104.367, "mean_coordination": 5.341, "mean_bond_length_angstrom": 2.094, "formation_energy_ev_per_atom": -1.916, "bulk_modulus_gpa": 96.19, "shear_modulus_gpa": 39.558, "failures": [], "structure_from_the_learned_potential": {"cubic_cell_side_angstrom": 11.014, "positions_angstrom": {"Ga": [[6.764, 0.548, 0.674], [9.439, 1.073, 9.694], [0.048, 8.238, 10.47], [3.843, 2.379, 0.739], [1.31, 0.558, 10.601]], "In": [[9.046, 2.448, 3.75], [5.001, 5.15, 0.853], [2.951, 4.776, 3.304], [0.924, 6.798, 7.77], [3.961, 10.846, 3.321], [0.398, 2.39, 7.687], [2.09, 10.478, 7.982], [10.932, 5.533, 1.647], [9.903, 7.888, 3.906], [5.452, 0.111, 6.316], [7.437, 7.779, 5.962], [1.12, 2.332, 2.483], [10.087, 9.634, 7.345], [7.839, 7.732, 0.923], [10.102, 10.542, 1.412], [8.969, 4.983, 6.636], [7.423, 9.14, 8.946], [7.945, 5.255, 3.273], [5.196, 7.661, 2.992], [5.4, 5.034, 6.121], [7.181, 10.394, 3.501], [2.794, 2.306, 5.501], [4.285, 10.115, 10.665], [5.917, 2.558, 3.589], [8.405, 1.439, 6.667], [2.995, 4.199, 8.875], [4.376, 8.312, 6.25], [6.686, 5.678, 9.074], [0.449, 10.917, 4.63], [1.877, 8.64, 1.914], [6.088, 2.524, 9.296]], "O": [[3.69, 3.868, 10.727], [1.463, 3.407, 4.316], [2.566, 6.228, 8.948], [5.527, 7.044, 5.007], [4.414, 3.404, 2.243], [2.366, 2.984, 7.433], [9.435, 3.112, 5.749], [0.673, 8.803, 8.508], [5.675, 0.739, 2.366], [10.563, 1.181, 0.184], [8.351, 9.069, 4.576], [10.001, 4.359, 3.261], [6.498, 1.401, 7.561], [0.388, 8.791, 5.498], [2.657, 8.636, 3.947], [1.552, 4.27, 1.792], [6.349, 10.093, 10.546], [8.792, 10.673, 8.682], [8.185, 0.146, 1.823], [2.178, 0.769, 3.68], [3.561, 8.669, 9.327], [7.47, 1.217, 4.652], [4.6, 1.454, 4.916], [2.274, 1.469, 0.964], [5.15, 4.113, 8.162], [7.669, 3.226, 2.335], [6.27, 9.282, 7.097], [8.765, 6.355, 4.936], [10.714, 6.549, 9.536], [9.44, 2.272, 8.294], [0.05, 9.447, 2.943], [5.166, 1.424, 10.876], [0.497, 4.08, 9.125], [10.528, 1.169, 3.107], [7.808, 1.724, 10.526], [9.827, 0.089, 5.962], [6.727, 4.164, 4.679], [7.1, 5.852, 7.025], [8.792, 8.084, 7.531], [0.469, 0.588, 8.881], [3.75, 9.531, 1.613], [9.453, 8.941, 0.113], [3.801, 4.28, 5.122], [2.96, 0.33, 9.662], [3.753, 6.377, 2.241], [4.779, 6.888, 7.736], [9.769, 4.589, 0.141], [2.412, 7.291, 6.205], [5.318, 9.767, 4.504], [0.86, 6.673, 3.996], [8.853, 4.853, 8.744], [7.429, 7.356, 9.98], [9.25, 6.787, 2.208], [4.866, 6.488, 10.268], [1.002, 9.817, 0.268], [0.882, 7.221, 0.833], [1.381, 0.862, 6.333], [6.538, 6.132, 1.956], [3.594, 10.168, 6.652], [0.011, 5.422, 6.571], [6.581, 4.211, 10.603], [6.615, 8.847, 2.149]], "Si": [[10.224, 4.964, 9.615], [3.941, 7.124, 9.118], [1.612, 7.835, 4.905]], "Zn": [[8.179, 3.461, 0.468], [0.187, 4.797, 4.772]]}}, "structure_relaxed_by_dft": {"cubic_cell_side_angstrom": 10.987, "positions_angstrom": {"Ga": [[6.752, 0.549, 0.678], [9.431, 1.076, 9.669], [0.054, 8.228, 10.431], [3.84, 2.371, 0.752], [1.312, 0.563, 10.581]], "In": [[9.007, 2.419, 3.738], [4.973, 5.15, 0.863], [2.916, 4.791, 3.307], [0.915, 6.779, 7.747], [3.935, 10.821, 3.313], [0.392, 2.388, 7.651], [2.093, 10.455, 7.965], [10.909, 5.515, 1.635], [9.886, 7.862, 3.891], [5.457, 0.124, 6.283], [7.429, 7.751, 5.946], [1.095, 2.336, 2.47], [10.076, 9.617, 7.33], [7.82, 7.721, 0.914], [10.085, 10.514, 1.422], [8.937, 4.954, 6.619], [7.413, 9.113, 8.919], [7.92, 5.243, 3.257], [5.171, 7.674, 2.979], [5.384, 5.033, 6.103], [7.157, 10.37, 3.493], [2.781, 2.299, 5.487], [4.278, 10.102, 10.646], [5.887, 2.565, 3.593], [8.382, 1.42, 6.664], [3.004, 4.19, 8.846], [4.375, 8.303, 6.226], [6.669, 5.662, 9.056], [0.451, 10.878, 4.614], [1.901, 8.576, 1.904], [6.078, 2.527, 9.282]], "O": [[3.685, 3.86, 10.702], [1.45, 3.395, 4.306], [2.556, 6.215, 8.928], [5.514, 7.015, 4.985], [4.394, 3.418, 2.253], [2.387, 2.931, 7.435], [9.442, 3.091, 5.728], [0.68, 8.785, 8.499], [5.649, 0.746, 2.362], [10.545, 1.197, 0.208], [8.324, 9.033, 4.547], [9.972, 4.319, 3.222], [6.465, 1.43, 7.538], [0.382, 8.74, 5.492], [2.66, 8.635, 3.953], [1.556, 4.26, 1.771], [6.345, 10.054, 10.521], [8.752, 10.669, 8.628], [8.181, 0.179, 1.842], [2.162, 0.775, 3.672], [3.535, 8.67, 9.306], [7.422, 1.201, 4.669], [4.58, 1.45, 4.898], [2.277, 1.449, 0.985], [5.146, 4.114, 8.136], [7.623, 3.212, 2.338], [6.277, 9.277, 7.068], [8.767, 6.326, 4.915], [10.683, 6.529, 9.514], [9.408, 2.29, 8.269], [0.069, 9.406, 2.938], [5.152, 1.409, 10.844], [0.495, 4.06, 9.094], [10.498, 1.15, 3.101], [7.794, 1.72, 10.498], [9.788, 0.075, 5.923], [6.728, 4.153, 4.69], [7.085, 5.845, 7.005], [8.795, 8.053, 7.507], [0.444, 0.586, 8.864], [3.768, 9.479, 1.618], [9.422, 8.943, 0.092], [3.789, 4.274, 5.106], [2.96, 0.351, 9.63], [3.703, 6.399, 2.239], [4.779, 6.892, 7.726], [9.745, 4.564, 0.145], [2.422, 7.264, 6.197], [5.294, 9.721, 4.484], [0.896, 6.636, 3.966], [8.817, 4.837, 8.724], [7.418, 7.334, 9.95], [9.229, 6.768, 2.19], [4.847, 6.49, 10.259], [1.017, 9.791, 0.278], [0.887, 7.188, 0.817], [1.363, 0.841, 6.32], [6.505, 6.131, 1.961], [3.601, 10.161, 6.639], [0.004, 5.406, 6.551], [6.556, 4.204, 10.596], [6.608, 8.842, 2.133]], "Si": [[10.194, 4.944, 9.591], [3.925, 7.122, 9.102], [1.622, 7.803, 4.895]], "Zn": [[8.158, 3.448, 0.48], [0.153, 4.756, 4.761]]}}, "run_times": ["melt and quench on the learned potential PET-MAD-S 1.6 (with VASP's single points, to correct its pressure), 6 runs (98 to 103 atoms): 2,285 to 5,745 s each on 16 vCPUs (AMD EPYC).", "r²SCAN+rVV10 relaxation in VASP, 6 runs (98 to 103 atoms): 985 to 4,065 s each on 16 vCPUs (AMD EPYC, Intel Xeon).", "r²SCAN response to a field in VASP, 4 runs (98 to 100 atoms): 1,685 to 2,973 s each on 16 vCPUs (AMD EPYC, Intel Xeon).", "r²SCAN response to a field in VASP (again, by damped steps, as the Born charges had missed their sum rule) (98 atoms): 4,969 s on 16 vCPUs (AMD EPYC).", "r²SCAN+rVV10 force constants in VASP, 4 runs (98 to 100 atoms): 1,194 to 2,029 s each on 16 vCPUs (AMD EPYC, Intel Xeon).", "r²SCAN+rVV10 elastic constants in VASP, 6 runs (98 to 103 atoms): 2,395 to 4,377 s each on 16 vCPUs (AMD EPYC, Intel Xeon).", "HSE06 levels in VASP, 4 runs (98 to 100 atoms): 200 to 364 s each on 16 vCPUs (AMD EPYC, Intel Xeon).", "r²SCAN optical spectrum in VASP, 4 runs (98 to 100 atoms): 1,961 to 2,471 s each on 16 vCPUs (AMD EPYC, Intel Xeon)."]}